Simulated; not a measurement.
{"property": "adsorption energy", "adsorbate": "InMe3", "adsorbate_name": "trimethylindium", "adsorbate_formula": "C3H9In", "surface": "bare rutile SnO₂(110)", "series": ["Adsorption of the compounds MMe3 on bare rutile SnO₂(110), changing the central atom M", "Adsorption of InMe3 on bare oxides, changing the oxide", "Adsorption of InMe3 on the bare (110) faces of rutile oxides, changing the metal", "Adsorption of InMe3 on rutile SnO₂(110), changing how the surface is ended"], "definition": "The energy of the slab with one adsorbate, less those of the relaxed clean slab and the free adsorbate, so that a negative one means binding. It has no zero-point, thermal or spin–orbit term.", "method": "Plane-wave PAW DFT, with a dipole correction and Gaussian smearing of 0.01 eV, extrapolated to none. r²SCAN+rVV10 relaxed the slabs at a cutoff of 570 eV with the Γ point. rev-vdW-DF2, RPBE-D3, HSE06-D3 and ωB97M-V are self-consistent single points on those structures, at 510 eV (570 for ωB97M-V). D3 is the dftd3 library's, with zero damping for RPBE and Becke–Johnson damping for HSE06. The free adsorbate is in a box, at Γ, relaxed from a conformer that the learned potential OrbMol chose. The DFT code's cutoffs are the middle of a smooth edge, and its single points have its search for lower electronic states. The slab's runs have no spin, and that with the adsorbate was tested for a magnetic state. This state may have a partly filled band, so it and the clean slab also had single points with a Γ-centred 3×3 mesh. Those raise its energy in r²SCAN+rVV10 by 0.89 eV (22% of the first value), and give the values here. A rise from filling a band belongs to this coverage, and would be smaller for a more dilute adsorbate. The structures were relaxed on the first mesh, from which the levels, moments and other properties come too. The lowest few structures were ranked again on the denser mesh, which gives the other relaxed structures' energies.", "slab": "The slab was cut from the bulk crystal, with 4 trilayers, of which the lowest 2 are held. Its back is bare and relaxed. Its cell has 96 O and 48 Sn, and one adsorbate on one side, which is 0.78 per nm².", "search": "The learned potential PET-MAD with D3 and another learned potential proposed poses from 240 starts and 48 further moves. DFT took a few steps in 18 trials, and went on to relax 7. The search was for the whole molecule, and didn't look for its reactions, whose products may lie much lower. Starts were put in contact, so a barrier may lie between the gas and a structure here.", "known_errors": "Against 25 measured energies of small molecules on bare MgO, TiO₂ and ZnO, r²SCAN+rVV10 passed our check. It missed them by 0.12 eV on average (20% of their mean), always binding too strongly, and changes between like cases by 0.08 eV (23%). The other methods' errors in the energies were 9% in rev-vdW-DF2, 17% in RPBE-D3, 24% in HSE06-D3 and 19% in ωB97M-V. None of those adsorbates split or took the slab's atoms, so this case counts as unchecked. In 76 adsorptions of molecules on silicon and, less often, its oxide and nitride, mostly weak ones, the mean differences from our values corrected to CCSD(T) were 8% (0.05 eV) for r²SCAN+rVV10, 10% for rev-vdW-DF2, 12% for ωB97M-V, 15% for RPBE-D3 and 17% for HSE06-D3. In 70 random cases, two searches that were at least as thorough as this one differed by over 0.05 eV in five (by up to 1.2 eV, or about 50%), and in a sixth only one of them found a minimum with the molecule whole. So a lower structure is missed in a few per cent or more. In 25 cases, 1.3 to 2 times the area moved the energy by 0.02 eV on average (1%), and 0.19 at most. In 27 cases on nine crystalline faces, a slab half as thick again moved it by 0.01 eV on average (1%) and 0.08 at most, but on rutile TiO₂(110) the thickness moved it by up to 0.3 eV (12%).", "notes": ["Binding on this face changes with the number of layers. On the bare slab, split water is bound about 0.1 eV (6%) more weakly than with five or six."], "doubts": ["Some of these results are doubtful; see the notes after them."], "outcome": "No start stayed whole when DFT relaxed it, even one that began with no bond to the surface, so there is no value for the whole adsorbate. The rest is for the lowest product of those starts or of the same at other sites, which needn't be the lowest that there is.", "energy_of_that_product_eV": {"r²SCAN+rVV10": -3.22, "rev-vdW-DF2": -3.52, "RPBE-D3": -3.1, "HSE06-D3": null, "ωB97M-V": null}, "why_null": {"HSE06-D3": "It was run only on the first mesh, which is too coarse for this state.", "ωB97M-V": "This state may have a partly filled band, which a hybrid with full exchange at long range doesn't suit."}, "agreement": "The 3 functionals agree on the sign. They span 0.42 eV, or 13% of r²SCAN+rVV10's value.", "energy_from_the_free_adsorbate_on_the_first_mesh_which_is_too_coarse_eV": {"r²SCAN+rVV10": -4.12, "rev-vdW-DF2": -4.41, "RPBE-D3": -3.99, "HSE06-D3": -4.03, "ωB97M-V": null}, "in_r²SCAN+rVV10": {"geometry": {"about": "A bond here is a distance within 0.4 Å of the sum of two covalent radii, or 0.3 Å with H.", "binding": "It is split into C2H6In (bonded to the surface's O) and CH3 (bonded to the surface's O). Within the adsorbate 1 In–C bond opened.", "bonds_to_the_surface": {"adsorbate C (which had bonds to 3 H and 1 In) to surface O (which had bonds to 2 Sn)": {"ang": [1.43], "bond_index_ICOBI": [0.94]}, "adsorbate In (which had bonds to 3 C) to surface O (which had bonds to 2 Sn)": {"ang": [2.24, 2.28], "bond_index_ICOBI": [0.41, 0.38]}}, "height_of_its_lowest_C_over_the_outermost_O_ang": 1.36, "its_most_changed_bonds_free_and_adsorbed_ang": {"In–C": [[2.169, 2.141], [2.169, 2.141]]}, "largest_move_in_the_slab_but_for_H_ang": {"Sn": 0.23}, "shortest_distance_to_its_periodic_images_ang": 4.64}, "rVV10's_term_within_the_whole_eV": -0.46, "bader_charges_e": {"net_on_the_adsorbate's_atoms": 1.31, "at_its_closest_bonds_before_and_after": {"adsorbate C (which had bonds to 3 H and 1 In)": [-0.38, 0.52], "adsorbate In (which had bonds to 3 C)": [1.23, 1.43], "surface O (which had bonds to 2 Sn)": [-1.22, -1.23]}}, "dipole_of_the_free_adsorbate_debye": 0.01, "shift_of_the_vacuum_level_on_adsorption_eV": -1.83, "structure": {"about": "In Å, from the slab's nearest atom, with z along the outward normal.", "cell_ang": [[11.709, 0.0, 0.0], [4.018, 10.997, 0.0], [0.0, 0.0, 34.0]], "adsorbate": ["In 3.94 2.78 1.65", "C -0.35 0.42 1.33", "H -1.17 -0.20 1.68", "H -0.65 1.47 1.34", "H 0.51 0.29 1.98", "C 5.11 1.08 2.22", "H 4.67 0.19 1.77", "H 5.18 0.95 3.29", "H 6.12 1.22 1.81", "C 2.73 4.45 2.24", "H 1.75 4.33 1.79", "H 2.62 4.54 3.32", "H 3.20 5.36 1.86"], "nearest_atoms_of_the_slab": ["O 0.00 0.00 0.00", "O 5.13 3.63 -0.05", "O 2.70 1.93 -0.06", "O -2.62 -1.79 -0.05", "O 0.10 2.65 -1.24", "Sn -1.39 -0.93 -1.34", "Sn 3.94 2.79 -1.47", "Sn 1.34 0.98 -1.28", "O -2.50 0.84 -1.30", "O 5.11 1.07 -1.40", "O 2.72 4.49 -1.39", "Sn -1.96 2.79 -1.62", "Sn 4.53 -0.90 -1.62", "Sn 0.68 4.62 -1.62", "Sn 7.16 0.93 -1.62", "Sn 3.29 6.46 -1.62", "O 6.55 -0.99 -1.27", "O 1.28 6.55 -1.28", "O 7.72 2.87 -1.28", "O 2.48 -0.75 -1.27", "O 5.31 6.32 -1.27"]}}, "orbital_levels_from_the_vacuum_eV": {"about": "A thin slab's edges differ from a thick crystal's, and may be those of either face. An empty level within 1.2 eV of the vacuum is left out.", "r²SCAN+rVV10": {"clean_slab_over_the_whole_zone": {"highest_filled": -7.83, "lowest_empty": -6.4}, "free_adsorbate": {"highest_filled": -6.04, "lowest_empty": -1.29}, "with_the_adsorbate_on_the_mesh": {"highest_filled": -5.05, "lowest_empty": -4.39, "shares_of_those_on_the_adsorbate": [0.03, 0.01]}}, "HSE06": {"clean_slab_over_the_whole_zone": {"highest_filled": -8.64, "lowest_empty": -6.22}, "free_adsorbate": {"highest_filled": -6.61, "lowest_empty": -1.21}, "with_the_adsorbate_on_the_mesh": {"highest_filled": -5.01, "lowest_empty": -4.23, "shares_of_those_on_the_adsorbate": [0.03, 0.01]}}}, "notes_on_the_results": {"doubts": ["In HSE06, the DFT code gave the warning gap_may_close for the slab with the adsorbate.", "In ωB97M-V, the DFT code gave the warning gap_may_close for the slab with the adsorbate.", "With the adsorbate the highest filled level lies on the slab, and in r²SCAN+rVV10 is 1.0 eV above that of the clean one, when both are counted from the vacuum on the slab's far side. That is close to the clean one's gap on the relaxations' mesh (1.4 eV), given that a transfer of charge also shifts the bands. So electrons have probably gone into the slab's conduction band, and the step to the lowest empty level is no true gap. The energy may then depend more than usual on the coverage and the functional, and a self-trapped state, which could be lower, wasn't searched for."]}, "runs_below": "They are those on the slab with its adsorbate, and any that ran out of memory. The references' had like inputs, and are left out with their warnings. The first steps were stopped after six on purpose, which the DFT code can call a failure.", "run_times": ["relaxations with a learned potential, and not DFT (157 atoms): 41 s on one shared H100.", "search for poses with the learned potential PET-MAD-S 1.6.0 and D3 (157 atoms): 2,031 s on 16 vCPUs (AMD EPYC).", "r²SCAN+rVV10 first steps from several poses in the DFT code, 5 runs (157 atoms): 472 to 1,073 s each on 8 vCPUs (AMD EPYC).", "r²SCAN+rVV10 relaxation, 7 runs (157 atoms): 55 to 613 s each on 8 vCPUs (AMD EPYC).", "run in the DFT code that needed more memory, 2 runs: 149 to 219 s each on 8 vCPUs (AMD EPYC).", "r²SCAN+rVV10 single point, 4 runs (157 atoms): 128 to 240 s each on 16 vCPUs (AMD EPYC).", "rev-vdW-DF2 and RPBE single points (157 atoms): 96 s on 8 vCPUs (AMD EPYC).", "HSE06 single point (157 atoms): 15 s on one H200.", "ωB97M-V single point (157 atoms): 37 s on one H200.", "rev-vdW-DF2 single point (157 atoms): 168 s on 16 vCPUs (AMD EPYC).", "RPBE single point (157 atoms): 166 s on 16 vCPUs (AMD EPYC)."]}